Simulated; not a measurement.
{"formula": "SrThBr6", "space_group": "Pmma", "property": "spin–orbit splittings at the band edges", "method": {"name": "r²SCAN with spin–orbit coupling", "program": "dft", "known_error": "In our tests on 11 semiconductors with no atom heavier than tellurium, r²SCAN's split-off energies were typically 5% under the measured ones (in Carrier and Wei, arXiv:cond-mat/0403409), while its gaps are usually too narrow, and its spin splittings have had only one test against measurement (Sakano et al., arXiv:1205.3005)."}, "notes": ["The bands, and so the gap, were made self-consistent with spin–orbit coupling, with no atom moved.", "The crystal has an inversion, which with time reversal keeps every level twofold, so no band's spins are split.", "Coordinates of k are in the reciprocal axes of the conventional cell.", "The remaining notes are on the crystal's structure and ground state.", "The gap of a halide in r²SCAN+rVV10 is typically 25 to 35% too narrow, by our tests.", "With spin–orbit coupling a gap in r²SCAN+rVV10 is usually too narrow, so it needn't be nearer the real one than the gap without."], "structure": {"cell": {"a": 9.215, "b": 4.387, "c": 11.785}, "sites": [["Sr", "2e", 0.25, 0, 0.2379], ["Th", "2f", 0.25, 0.5, 0.7657], ["Br", "2e", 0.25, 0, 0.592], ["Br", "2f", 0.25, 0.5, 0.0487], ["Br", "4i", 0.0672, 0, 0.8638], ["Br", "4j", 0.0491, 0.5, 0.3483]], "relaxed_in": "r²SCAN+rVV10", "starting_structure": "a calculated one from the Materials Project"}, "values": {"r²SCAN_gap_without_the_coupling_eV": 2.85, "r²SCAN_gap_with_the_coupling_eV": 2.69, "valence_top_at": "Γ", "conduction_bottom_at": "zone-boundary point k = (0, 0.5, 0)", "valence_spin_splitting_meV": 0, "valence_spin_splitting_coefficient_α_eV_Å": 0, "conduction_spin_splitting_meV": 0, "conduction_spin_splitting_coefficient_α_eV_Å": 0}, "ground_state": {"method": "r²SCAN+rVV10", "program": "dft", "energy_above_hull_meV_per_atom": 32, "magnetic_order": "none"}, "notes_on_the_results": {"notes": ["Without the coupling, neither edge is a threefold level that lies clear of the other bands, so no split-off energy is given."]}, "run_times": {"this_property": ["r²SCAN single point, 2 runs (16 atoms): 13 s (24 k-points) and 20 s (84 k-points) on 4 vCPUs (AMD EPYC).", "r²SCAN single point with band energies (16 atoms, 24 k-points, bands at 55 k-points): 13 s on 16 vCPUs (AMD EPYC).", "r²SCAN single point with band energies (16 atoms, 24 k-points, bands at 14 k-points): 16 s on 4 vCPUs (AMD EPYC).", "r²SCAN+SOC single point with band energies (16 atoms, 24 k-points, with a search for the band edges over many further k-points): 19 s on 16 vCPUs (AMD EPYC).", "Together these used 12 vCPU-minutes."]}}